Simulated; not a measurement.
{"formula": "CaGeO3", "space_group": "P-1", "property": "Seebeck coefficient against doping and temperature", "of": {"carriers": "holes"}, "method": {"name": "Boltzmann equation at a constant relaxation time, on r²SCAN's bands with spin–orbit coupling", "program": "The DFT code and BoltzTraP2 26.3.1"}, "notes": ["BoltzTraP2 interpolated the bands from 189 k-points that symmetry leaves distinct, and misses further points near the edges by about 2 meV.", "Each mass is that of one parabolic band with as many holes and the same conductivity or Seebeck coefficient.", "The values without an axis are for grains of all orientations side by side. In so low a symmetry the axes are the conductivity's principal ones, which are found anew at each doping and temperature.", "While one sign of carrier conducts, the coefficient depends on how the relaxation time changes with energy, and not on its length. The second set of values has scattering in proportion to the density of states, which in doped crystals missed measurements by more, nearly always falling short, and sometimes had the wrong sign.", "Doping only moves the Fermi level in the static crystal's bands, which is crude at 10²¹ per cm³. Phonon drag and polarons are left out, and whether the crystal can be so doped or so heated isn't calculated.", "The remaining notes are on the crystal's structure and ground state.", "A real form can lie above another if it is made at high pressure or temperature. DFT can also misrank two forms, as r²SCAN puts rutile above anatase, and hcp Co above bcc.", "The gap in r²SCAN is typically 20 to 30% too narrow, by our tests."], "caution": "Some of these results are doubtful; see the notes after them.", "structure": {"cell": {"a": 7.301, "b": 7.543, "c": 8.135, "alpha": 103.48, "beta": 94.69, "gamma": 90.11}, "sites": [["Ca", "2i", 0.0305, 0.2536, 0.0124], ["Ca", "2i", 0.2586, 0.9268, 0.7078], ["Ca", "2i", 0.2613, 0.426, 0.7084], ["Ge", "2i", 0.2221, 0.5558, 0.3223], ["Ge", "2i", 0.2251, 0.1063, 0.3184], ["Ge", "2i", 0.4466, 0.7738, 0.0945], ["O", "2i", 0.026, 0.5735, 0.192], ["O", "2i", 0.0278, 0.0239, 0.1883], ["O", "2i", 0.2252, 0.6373, 0.538], ["O", "2i", 0.2304, 0.1267, 0.5321], ["O", "2i", 0.2594, 0.3197, 0.2707], ["O", "2i", 0.2892, 0.7257, 0.9194], ["O", "2i", 0.3165, 0.2292, 0.904], ["O", "2i", 0.4186, 0.6296, 0.2387], ["O", "2i", 0.421, 0.9969, 0.2261]], "relaxed_in": "r²SCAN", "starting_structure": "a measured one from the Crystallography Open Database"}, "values": {"net_doping_per_cm3": [1e+18, 1e+19, 1e+20, 1e+21], "seebeck_coefficient_microvolt_per_K": {"300 K": [732, 534, 335, 135], "600 K": [793, 594, 396, 200], "900 K": [834, 636, 437, 241]}, "seebeck_coefficient_with_scattering_by_density_of_states_microvolt_per_K": {"300 K": [701, 503, 307, 126], "600 K": [772, 574, 375, 179], "900 K": [810, 612, 414, 216]}, "seebeck_coefficient_by_axis_microvolt_per_K": {"best conducting": {"300 K": [729, 531, 332, 129], "600 K": [778, 579, 381, 182], "900 K": [816, 618, 419, 222]}, "second": {"300 K": [738, 540, 342, 150], "600 K": [820, 622, 424, 229], "900 K": [859, 661, 463, 265]}, "third": {"300 K": [741, 542, 346, 165], "600 K": [833, 634, 436, 243], "900 K": [872, 674, 476, 279]}}, "conductivity_over_relaxation_time_1e18_per_ohm_m_s": {"300 K": [0.0022, 0.022, 0.21, 1.8], "600 K": [0.0013, 0.013, 0.13, 1.2], "900 K": [0.00099, 0.0099, 0.098, 0.91]}, "conductivity_over_relaxation_time_by_axis_1e18_per_ohm_m_s": {"best conducting": {"300 K": [0.0046, 0.046, 0.45, 3.8], "600 K": [0.0027, 0.027, 0.26, 2.3], "900 K": [0.0018, 0.018, 0.18, 1.6]}, "second": {"300 K": [0.0015, 0.015, 0.15, 1.2], "600 K": [0.0011, 0.011, 0.11, 0.99], "900 K": [0.00089, 0.0089, 0.089, 0.85]}, "third": {"300 K": [0.00037, 0.0037, 0.036, 0.3], "600 K": [0.00029, 0.0029, 0.029, 0.28], "900 K": [0.00025, 0.0025, 0.025, 0.25]}}, "fermi_level_below_the_valence_band_top_eV": {"300 K": [-0.17, -0.11, -0.05, 0.02], "600 K": [-0.39, -0.27, -0.15, -0.03], "900 K": [-0.63, -0.45, -0.27, -0.09]}, "conductivity_mass_in_electron_masses": {"300 K": [13, 13, 13, 16], "600 K": [21, 21, 21, 23], "900 K": [29, 29, 29, 31]}, "seebeck_mass_in_electron_masses": {"300 K": [6.3, 6.3, 6.3, 5.3], "600 K": [5.1, 5.1, 5.0, 4.8], "900 K": [4.7, 4.7, 4.6, 4.5]}, "highest_power_factor_over_relaxation_time_1e10_W_per_m_K2_s": {"300 K": 3.8, "600 K": 4.8, "900 K": 5.3}, "doping_at_that_power_factor_per_cm3": {"300 K": 5e+20, "600 K": 1e+21, "900 K": 1e+21}, "seebeck_coefficient_at_that_power_factor_microvolt_per_K": {"300 K": 193, "600 K": 200, "900 K": 241}, "gap_of_these_bands_eV": 4.28}, "ground_state": {"method": "r²SCAN", "program": "dft", "energy_above_hull_meV_per_atom": 12, "magnetic_order": "none"}, "notes_on_the_results": {"notes": ["The holes are so heavy that they may hop rather than move in bands, which the calculation assumes.", "The bands have a gap of 4.28 eV, against a gap of 4.28 eV without spin–orbit coupling.", "Within 0.3 eV of their top, the valence bands have maxima at the zone-boundary point k = (0.5, 0.5, −0.5) (one valley), at the zone-boundary point k = (0.5, 0.5, −0.5) (one valley, 0.10 eV lower), at the zone-boundary point k = (0, 0.5, −0.5) (one valley, 0.20 eV lower) and at the zone-boundary point k = (0, 0.5, 0) (one valley, 0.29 eV lower). Here k is in the reciprocal axes of the conventional cell. Valleys with a barrier of under 15 meV between them count as one.", "The highest power factor is sought among the dopings of 10¹⁷ to 10²¹ per cm³ that give the coefficient the carriers' own sign, and leave the Fermi level within 0.5 eV of the gap. At 600 and 900 K it is still rising at one of those limits.", "The remaining notes are on the crystal's structure and ground state.", "The crystal lies 12 meV per atom above another structure of this formula, one from the Materials Project in space group I4_1/a."], "on_the_method": {"known_error": "In our only tests with gaps over 1 eV in r²SCAN, on three oxides and TiCoSb, whose gaps reach 2.2 eV, it fell short of all 14 measured coefficients, typically by a third."}}, "run_times": {"this_property": ["r²SCAN+SOC single point with band energies, 3 runs (30 atoms, 24 k-points): from 61 s (bands at 50 k-points) to 2.2 min (bands at 117 k-points) on 16 vCPUs, summing to 5.0 min.", "BoltzTraP2, band interpolation and Boltzmann transport (30 atoms, 27 bands, 189 irreducible k-points): 8 s on 4 vCPUs (Intel Xeon).", "BoltzTraP2, band interpolation and search for valleys (30 atoms, 27 bands, 189 irreducible k-points): 3 s on 4 vCPUs (Intel Xeon).", "Together these used 81 vCPU-minutes."]}}